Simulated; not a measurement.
{"formula": "NiB", "space_group": "P2_12_12_1", "property": "plasma frequency and Fermi velocity", "method": {"name": "r²SCAN", "program": "The DFT code and BoltzTraP2 26.3.1", "known_error": "In our tests on 28 metals, its plasma frequencies missed the measured ones by 13% in the median and were mostly too high, most of all in the magnets Fe and FeSn, at 1.7 and 2.6 times the measured."}, "notes": ["BoltzTraP2 interpolated the bands from 714 irreducible k-points. The sums over the Fermi surface are at 300 K, without spin–orbit coupling. The plasma frequency is Drude's, unscreened. All electrons are taken to have one mean free path λ, which isn't calculated. Correlations that make electrons heavier are left out."], "caution": "The crystal's structure or ground state is in some doubt; see the notes after the results.", "values": {"plasma_frequency_eV": 3.41, "rms_fermi_velocity_1e5_m_per_s": 2.94, "resistivity_times_mean_free_path_1e-16_ohm_m2": 13.1, "lowest_plasma_frequency_eV": 2.99, "highest_plasma_frequency_eV": 3.7, "resistivity_times_mean_free_path_along_best_axis_1e-16_ohm_m2": 10.4, "resistivity_times_mean_free_path_along_worst_axis_1e-16_ohm_m2": 17.7}, "structure": {"cell": {"a": 4.024, "b": 4.132, "c": 7.556}, "sites": [["Ni", "4a", 0.1173, 0.0713, 0.484], ["Ni", "4a", 0.1459, 0.6172, 0.6928], ["B", "4a", 0.1106, 0.5846, 0.4178], ["B", "4a", 0.148, 0.8512, 0.2265]], "relaxed_in": "r²SCAN", "starting_structure": "a calculated one from the Alexandria database"}, "ground_state": {"method": "r²SCAN", "program": "dft", "energy_above_hull_meV_per_atom": 108, "magnetic_order": "none"}, "notes_on_the_results": {"notes": ["The plasma frequency is 3.70 eV along a, 3.49 along b and 2.99 along c, with a root mean square of 3.41. On their own k-mesh, these sums have 0.40 states per eV and atom at the Fermi level.", "The resistivity times λ is 10.4 × 10⁻¹⁶ Ω m² along a, 13.1 along b and 17.7 along c, with a harmonic mean of 13.1.", "The remaining notes are on the crystal's structure and ground state.", "Another structure of this formula, a measured one (COD 9008947) in space group Cmcm, lies 106 meV per atom below the crystal."]}, "run_times": {"this_property": ["r²SCAN single point with band energies, 5 runs (16 atoms, 392 k-points): from 17 s to 59 s (both of those: bands at 320 k-points) on 16 vCPUs, summing to 2.9 min.", "BoltzTraP2, band interpolation and Boltzmann transport, 3 runs (16 atoms, 8 bands): from 3 s (117 irreducible k-points) to 5 s (714 irreducible k-points) on 4 vCPUs (AMD EPYC), summing to 12 s.", "Together these used 47 vCPU-minutes."]}}